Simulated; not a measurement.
{"formula": "K2PbMgCl6", "space_group": "P2_1/c", "property": "electric field gradients and quadrupole couplings", "method": {"name": "r²SCAN+rVV10", "program": "dft", "known_error": "In our tests on 74 crystals, 83 quadrupole couplings of various elements lay typically 10% from the measured ones, and within 25% four times in five, though small ones can be far off."}, "notes": ["The gradients are for atoms at rest. Vzz is the tensor's principal value of largest size. A coupling is the size of eQVzz/h, for the isotope's tabulated quadrupole moment Q (Stone, IAEA, INDC(NDS)-0833, 2021). A site's number counts its element's sites in the structure's order.", "Spin–orbit coupling is left out, which can move the gradients at and beside Pb. In our tests it moved some heavy elements' by next to nothing, and Bi's in Bi₂Se₃ by over half.", "We haven't compared a gradient at Pb with measurement, so the known error doesn't cover it.", "The remaining notes are on the crystal's structure and ground state.", "Without spin–orbit coupling, the gap in r²SCAN+rVV10 of a halide of Tl or Pb is typically about 10% too narrow.", "With spin–orbit coupling a gap in r²SCAN+rVV10 is usually too narrow, so it needn't be nearer the real one than the gap without."], "structure": {"cell": {"a": 7.06, "b": 7.495, "c": 12.419, "beta": 124.37}, "sites": [["K", "4e", 0.2799, 0.0792, 0.7526], ["Pb", "2a", 0, 0, 0], ["Mg", "2d", 0.5, 0, 0.5], ["Cl", "4e", 0.1632, 0.0265, 0.2686], ["Cl", "4e", 0.2591, 0.6783, 0.0515], ["Cl", "4e", 0.3832, 0.2129, 0.0543]], "relaxed_in": "r²SCAN+rVV10", "starting_structure": "a calculated one from the Alexandria database"}, "values": {"sites": {"K": {"Vzz_1e21_V_per_m2": -0.91, "asymmetry": 0.38, "isotope": "39K", "quadrupole_coupling_size_MHz": 1.33, "highest_NQR_line_MHz": 0.681}, "Pb": {"Vzz_1e21_V_per_m2": -2.31, "asymmetry": 0.61}, "Mg": {"Vzz_1e21_V_per_m2": 0.195, "asymmetry": 0.65, "isotope": "25Mg", "quadrupole_coupling_size_MHz": 0.94, "highest_NQR_line_MHz": 0.264}, "Cl1": {"Vzz_1e21_V_per_m2": 7.39, "asymmetry": 0.28, "Vzz_axis": "at 17° to its shortest bond (to Mg)", "isotope": "35Cl", "quadrupole_coupling_size_MHz": 14.6, "highest_NQR_line_MHz": 7.4}, "Cl2": {"Vzz_1e21_V_per_m2": 7.37, "asymmetry": 0.04, "Vzz_axis": "at 20° to its shortest bond (to Mg)", "isotope": "35Cl", "quadrupole_coupling_size_MHz": 14.6, "highest_NQR_line_MHz": 7.28}, "Cl3": {"Vzz_1e21_V_per_m2": 7.15, "asymmetry": 0.04, "Vzz_axis": "at 16° to its shortest bond (to Mg)", "isotope": "35Cl", "quadrupole_coupling_size_MHz": 14.1, "highest_NQR_line_MHz": 7.07}}}, "ground_state": {"method": "r²SCAN+rVV10", "program": "dft", "energy_above_hull_meV_per_atom": 27, "magnetic_order": "none"}, "notes_on_the_results": {"notes": ["By Löwdin's projections, Cl1's p orbital along the axis of Vzz holds 1.81 electrons, and the two across it 1.94 each on average; Cl2's p orbital along the axis of Vzz holds 1.81 electrons, and the two across it 1.94 each on average; Cl3's p orbital along the axis of Vzz holds 1.81 electrons, and the two across it 1.94 each on average. These counts move charge from anions to cations, so they compare only between sites with like neighbours, and to about 0.03 electron. In our tests an imbalance of under 0.2 electron followed the gradient poorly."]}, "run_times": {"this_property": ["r²SCAN+rVV10 single point with electric field gradients (20 atoms, 72 k-points): 13 s on 16 vCPUs (Intel Xeon).", "r²SCAN+rVV10 single point (20 atoms, 72 k-points): 24 s on 16 vCPUs (Intel Xeon).", "Together these used 9.9 vCPU-minutes."]}}